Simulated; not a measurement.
{"material": "amorphous Pr₀.₈B₀.₂O₁.₅ on monolayer WS₂", "family": "amorphous insulators on monolayer channels", "design": {"channel": "WS2", "host": "Pr", "guest": "B", "share": 0.2, "nitrogen": 0}, "what": "one periodic stack of amorphous Pr₀.₈B₀.₂O₁.₅ and monolayer WS₂, with two interfaces", "formula": "Pr35W12B9H8O70S24", "method": "A stack is periodic, with one perfect trigonal prismatic sheet of 12 formula units between the two faces of a film of the insulator. The film was melted and quenched alone by the learned potential PET-MAD, with every mass set to 25 u, and four hydrogens on each face, which extra anions balance (two H₂O in an oxide). Restraints kept it within 21 Å, the anions apart, and each hydrogen on an anion near its face. That potential, with D3's dispersion, laid the sheet on the film and set the stack's height. Then r²SCAN+rVV10 relaxed its atoms for up to about eight steps at Γ, and r²SCAN at one other k-point lined up the sheet and the film's middle by the potentials at their atoms. The insulator's edges are medians over 6 cells of the glass alone, which PET-MAD quenched and r²SCAN relaxed. They are from PBE0 with 1/ε∞ of exact exchange, in one snapshot of PET-MAD's zero-point and 300 K vibrations. The sheet is cut from the 2H crystal, as r²SCAN+rVV10 relaxes that. Its edges are the free sheet's in HSE06, each moved as spin–orbit coupling moves r²SCAN's. The code is our DFT code, but for the crystal, the spin–orbit shifts and the glass's ε∞, which are VASP's.", "check_against_measurements": {"summary": "This method failed its check, against 20 barriers for holes by photoemission on MoS₂ and WS₂ of one or more layers. A change of insulator was 1.31 eV off (root mean square), where 0.5 was allowed and predicting no change gives 1.28. The values were 1.0 eV off, and the worst, one each of TiO₂ and ZnO, 2.5 eV. Three changes of channel on silica were 0.95 eV off, against 0.57. Six conduction edges by internal photoemission were from 0.4 eV too low to 1.4 eV too high. These figures are from before hydrogen was tethered to the anions in the melt. The channel's gap, which the barrier for electrons subtracts, is unchecked, as are the density, the permittivity and the bonds.", "properties": {}}, "known_limit": "Where our DFT code holds a lanthanide's 4f shell in the core, it uses pslibrary's PAW files with an added f projector. That projector was set by agreement with VASP, so a repeat in VASP isn't wholly independent.", "caveats": ["The barriers rest on the dipoles of the film's faces, which the potential and the assumed amount of hydrogen set, and the standard errors leave that out. The potential feels no long-range field, and nothing keeps a film unpolarised. So a stack's barriers are for the film's middle, between faces whose own can differ by 2 eV. An insulator that is grown on a sheet may meet it quite differently, and its screening of the sheet's gap isn't included.", "A stack has a gap if r²SCAN gives it over 0.3 eV at its one k-point. The others are averaged in, and the mean is unsound if they are the majority.", "The learned potential treated Pr as La. DFT has Pr with its 4f shell in the core, so the edges leave out any 4f levels.", "By our own rule, a cell is partly crystallised if its cations' strongest Bragg peak is over half a perfect crystal's. Glassy ones have 0.15 to 0.4 of it, and some lie between.", "The hybrid's gaps of these glasses can miss those of real films by about 2 eV either way. Silica's is 9.9 eV against a measured 8.9 (Afanas'ev and Stesmans, 2000).", "The quick quench leaves defects in some films, such as molecules of water, or silicon with under four anions."], "this_stack": {"electron_barrier_ev": 3.35, "hole_barrier_ev": 0.027, "r2scan_gap_at_one_k_point_ev": 0.864}, "mean_of_all_stacks": {"electron_barrier_ev": 3.317, "hole_barrier_ev": 0.06, "percent_with_a_gap": 100.0}, "partly_crystallised": false, "strongest_bragg_peak_of_the_cations": 0.254, "closest_pair_across_without_hydrogen": {"atoms": "S–O", "angstrom": 2.84}, "hydrogens_on_no_anion": 0, "oxygens_with_two_or_more_hydrogens": 0, "quench_ps": 15.3, "structure_from_learned_potential": {"lattice_angstrom": [[10.97, 0.0, 0.0], [-5.485, 9.5, 0.0], [0.0, 0.0, 25.062]], "sites_fractional": [["W", 0.159, 0.6568, 0.0615], ["S", 0.8271, 0.3241, 0.9989], ["S", 0.8254, 0.324, 0.1242], ["W", 0.3254, 0.9891, 0.062], ["S", 0.9941, 0.6585, 0.9989], ["S", 0.9926, 0.6572, 0.1235], ["W", 0.1612, 0.1574, 0.0626], ["S", 0.8278, 0.8249, 0.9994], ["S", 0.8264, 0.8232, 0.1244], ["W", 0.3268, 0.4894, 0.061], ["S", 0.9931, 0.1578, 0.0016], ["S", 0.9935, 0.1579, 0.1246], ["W", 0.4961, 0.8243, 0.0616], ["S", 0.1589, 0.4896, 0.9992], ["S", 0.1597, 0.4912, 0.1228], ["W", 0.4936, 0.3256, 0.0617], ["S", 0.1602, 0.9912, 0.9998], ["S", 0.1609, 0.9907, 0.1251], ["W", 0.6607, 0.6569, 0.0614], ["S", 0.3257, 0.3218, 0.999], ["S", 0.3275, 0.3248, 0.1244], ["W", 0.8257, 0.9896, 0.0626], ["S", 0.494, 0.6567, 0.9988], ["S", 0.4927, 0.6562, 0.1231], ["W", 0.6618, 0.1567, 0.0613], ["S", 0.3279, 0.8216, 0.0011], ["S", 0.3282, 0.8236, 0.1232], ["W", 0.8264, 0.4905, 0.0614], ["S", 0.4934, 0.1566, 0.0003], ["S", 0.4927, 0.1569, 0.1227], ["W", 0.9936, 0.8245, 0.0621], ["S", 0.6601, 0.49, 0.9986], ["S", 0.6606, 0.4909, 0.1242], ["W", 0.9918, 0.3241, 0.0621], ["S", 0.662, 0.9905, 0.999], ["S", 0.6596, 0.9909, 0.1248], ["O", 0.0012, 0.5363, 0.6465], ["B", 0.3538, 0.5866, 0.7682], ["Pr", 0.6802, 0.5697, 0.8204], ["O", 0.4342, 0.1333, 0.4877], ["Pr", 0.5893, 0.3655, 0.5109], ["Pr", 0.8142, 0.0667, 0.842], ["O", 0.4302, 0.2477, 0.7398], ["Pr", 0.6418, 0.2631, 0.7405], ["O", 0.6835, 0.8284, 0.4877], ["O", 0.807, 0.9871, 0.3014], ["Pr", 0.6003, 0.1891, 0.2419], ["O", 0.0634, 0.7556, 0.4008], ["O", 0.9843, 0.8543, 0.715], ["O", 0.4766, 0.0035, 0.7496], ["O", 0.1355, 0.3202, 0.2378], ["B", 0.9195, 0.508, 0.2866], ["O", 0.6537, 0.1247, 0.3201], ["B", 0.9942, 0.4432, 0.6848], ["O", 0.9007, 0.6604, 0.8537], ["Pr", 0.2728, 0.5774, 0.2418], ["Pr", 0.9253, 0.8259, 0.5017], ["O", 0.9536, 0.066, 0.5478], ["Pr", 0.5692, 0.6116, 0.4327], ["Pr", 0.2529, 0.7716, 0.4606], ["O", 0.5017, 0.528, 0.5284], ["B", 0.0395, 0.2047, 0.5634], ["O", 0.7367, 0.7971, 0.6362], ["O", 0.0638, 0.5402, 0.4647], ["O", 0.3582, 0.5597, 0.6222], ["O", 0.4883, 0.2364, 0.6023], ["Pr", 0.9655, 0.5238, 0.5521], ["O", 0.0966, 0.4898, 0.7219], ["O", 0.3766, 0.187, 0.3676], ["O", 0.3108, 0.9321, 0.8942], ["O", 0.6409, 0.7988, 0.8497], ["O", 0.1035, 0.2134, 0.3421], ["O", 0.6074, 0.4195, 0.666], ["O", 0.2699, 0.1038, 0.8296], ["Pr", 0.0778, 0.8954, 0.864], ["Pr", 0.2285, 0.1325, 0.4495], ["O", 0.7494, 0.3064, 0.4679], ["O", 0.8829, 0.3043, 0.6827], ["O", 0.2345, 0.9173, 0.6434], ["O", 0.94, 0.9436, 0.7961], ["Pr", 0.9119, 0.2258, 0.3026], ["O", 0.6078, 0.0563, 0.8592], ["O", 0.3687, 0.4755, 0.7512], ["O", 0.6645, 0.9846, 0.4271], ["O", 0.457, 0.3948, 0.8636], ["O", 0.9799, 0.9973, 0.4334], ["O", 0.0368, 0.0993, 0.8851], ["O", 0.4987, 0.8744, 0.6319], ["B", 0.617, 0.9046, 0.4731], ["Pr", 0.4128, 0.8494, 0.8216], ["Pr", 0.9274, 0.9046, 0.3488], ["O", 0.2228, 0.6785, 0.5584], ["O", 0.8302, 0.5201, 0.7457], ["Pr", 0.4891, 0.1948, 0.875], ["Pr", 0.1969, 0.4429, 0.3857], ["O", 0.8863, 0.6082, 0.3037], ["Pr", 0.3552, 0.3544, 0.6693], ["O", 0.9309, 0.7153, 0.5796], ["O", 0.003, 0.3064, 0.5514], ["Pr", 0.8811, 0.5077, 0.4056], ["O", 0.1705, 0.9217, 0.5074], ["Pr", 0.5596, 0.1377, 0.4054], ["Pr", 0.1927, 0.8009, 0.3219], ["Pr", 0.2612, 0.0096, 0.7358], ["Pr", 0.264, 0.6949, 0.6569], ["O", 0.4157, 0.7116, 0.7388], ["Pr", 0.9012, 0.1819, 0.4638], ["Pr", 0.2553, 0.3082, 0.8222], ["O", 0.533, 0.6848, 0.2493], ["O", 0.1261, 0.962, 0.2981], ["Pr", 0.0226, 0.9972, 0.6347], ["Pr", 0.6327, 0.5338, 0.291], ["O", 0.6828, 0.7206, 0.3533], ["B", 0.8634, 0.1757, 0.7023], ["O", 0.67, 0.3463, 0.8253], ["Pr", 0.5667, 0.8673, 0.3266], ["O", 0.5151, 0.9001, 0.5062], ["O", 0.4365, 0.9379, 0.2569], ["O", 0.1527, 0.2999, 0.4615], ["O", 0.9349, 0.3117, 0.3873], ["O", 0.4166, 0.4235, 0.3441], ["Pr", 0.5661, 0.745, 0.575], ["B", 0.4631, 0.3406, 0.378], ["O", 0.8239, 0.3912, 0.2582], ["O", 0.1766, 0.7995, 0.7982], ["B", 0.8931, 0.8523, 0.754], ["Pr", 0.8294, 0.6361, 0.666], ["Pr", 0.0098, 0.5535, 0.8031], ["Pr", 0.373, 0.9875, 0.5705], ["O", 0.7509, 0.7521, 0.7478], ["O", 0.1721, 0.1477, 0.6934], ["O", 0.7756, 0.5948, 0.4676], ["O", 0.7931, 0.1295, 0.7503], ["O", 0.4423, 0.3633, 0.4345], ["O", 0.8773, 0.0845, 0.671], ["O", 0.0421, 0.515, 0.3055], ["Pr", 0.6427, 0.8843, 0.7025], ["Pr", 0.2586, 0.1984, 0.2865], ["O", 0.2885, 0.5806, 0.8155], ["Pr", 0.2618, 0.4758, 0.531], ["O", 0.3259, 0.6525, 0.3229], ["O", 0.7315, 0.4074, 0.5917], ["O", 0.1677, 0.2426, 0.5865], ["O", 0.3861, 0.903, 0.3831], ["O", 0.6164, 0.3937, 0.3684], ["O", 0.1824, 0.7246, 0.2271], ["O", 0.493, 0.3093, 0.2496], ["O", 0.3556, 0.611, 0.4475], ["B", 0.6101, 0.3502, 0.6209], ["O", 0.9907, 0.3279, 0.8467], ["H", 0.1078, 0.2883, 0.2014], ["H", 0.3662, 0.8852, 0.2298], ["H", 0.1119, 0.7178, 0.2024], ["H", 0.5837, 0.7309, 0.2172], ["H", 0.3281, 0.9006, 0.9277], ["H", 0.0515, 0.133, 0.9213], ["H", 0.603, 0.7776, 0.8854], ["H", 0.0153, 0.3493, 0.8837]]}, "structure_after_r2scan": {"lattice_angstrom": [[10.97, 0.0, 0.0], [-5.485, 9.5, 0.0], [0.0, 0.0, 25.062]], "sites_fractional": [["W", 0.1733, 0.6803, 0.0584], ["S", 0.8406, 0.3466, 0.9945], ["S", 0.8375, 0.3459, 0.1201], ["W", 0.3396, 0.0126, 0.0571], ["S", 0.0071, 0.6804, 0.995], ["S", 0.0048, 0.6793, 0.1202], ["W", 0.1737, 0.1807, 0.0581], ["S", 0.8394, 0.8465, 0.995], ["S", 0.8392, 0.8459, 0.1205], ["W", 0.3394, 0.5123, 0.0577], ["S", 0.0067, 0.1821, 0.9963], ["S", 0.0059, 0.1793, 0.1209], ["W", 0.5087, 0.8477, 0.0578], ["S", 0.172, 0.5126, 0.9956], ["S", 0.1731, 0.5133, 0.1206], ["W", 0.5064, 0.3474, 0.0572], ["S", 0.1722, 0.0135, 0.9951], ["S", 0.1736, 0.0129, 0.1204], ["W", 0.6734, 0.6791, 0.0576], ["S", 0.3391, 0.3466, 0.9946], ["S", 0.3409, 0.347, 0.1207], ["W", 0.8395, 0.0131, 0.058], ["S", 0.5065, 0.6793, 0.9949], ["S", 0.5066, 0.68, 0.12], ["W", 0.6736, 0.1791, 0.0567], ["S", 0.3411, 0.8439, 0.9962], ["S", 0.342, 0.8486, 0.12], ["W", 0.8385, 0.5128, 0.0572], ["S", 0.5064, 0.1799, 0.9942], ["S", 0.5066, 0.1796, 0.1193], ["W", 0.006, 0.8467, 0.0578], ["S", 0.6728, 0.5132, 0.9941], ["S", 0.6727, 0.5125, 0.1204], ["W", 0.0056, 0.3466, 0.0586], ["S", 0.6744, 0.0128, 0.9942], ["S", 0.6735, 0.0144, 0.1208], ["O", 0.9925, 0.5267, 0.6445], ["B", 0.3621, 0.5992, 0.7621], ["Pr", 0.6689, 0.558, 0.8138], ["O", 0.4241, 0.1237, 0.4892], ["Pr", 0.5815, 0.3563, 0.5118], ["Pr", 0.7965, 0.0488, 0.8399], ["O", 0.4487, 0.2691, 0.763], ["Pr", 0.6489, 0.2693, 0.7367], ["O", 0.6723, 0.8232, 0.4919], ["O", 0.8079, 0.9707, 0.3023], ["Pr", 0.6075, 0.1759, 0.247], ["O", 0.0594, 0.7342, 0.3943], ["O", 0.9785, 0.8561, 0.7142], ["O", 0.4651, 0.0297, 0.7731], ["O", 0.1469, 0.3005, 0.2431], ["B", 0.9194, 0.4674, 0.283], ["O", 0.661, 0.1213, 0.3258], ["B", 0.9907, 0.4406, 0.6846], ["O", 0.8837, 0.6472, 0.854], ["Pr", 0.2745, 0.5556, 0.2478], ["Pr", 0.9071, 0.8322, 0.5104], ["O", 0.9544, 0.0615, 0.5533], ["Pr", 0.5637, 0.6043, 0.4405], ["Pr", 0.243, 0.7676, 0.4595], ["O", 0.4849, 0.5163, 0.5357], ["B", 0.0334, 0.2024, 0.5674], ["O", 0.7057, 0.7767, 0.6319], ["O", 0.0619, 0.531, 0.4708], ["O", 0.3318, 0.5597, 0.6226], ["O", 0.489, 0.2365, 0.5992], ["Pr", 0.9613, 0.5516, 0.5531], ["O", 0.0919, 0.4968, 0.7225], ["O", 0.3738, 0.1799, 0.3758], ["O", 0.2971, 0.9357, 0.8916], ["O", 0.6275, 0.7804, 0.839], ["O", 0.102, 0.1903, 0.3508], ["O", 0.5896, 0.408, 0.668], ["O", 0.2273, 0.0959, 0.8263], ["Pr", 0.0581, 0.884, 0.8622], ["Pr", 0.2165, 0.1237, 0.4526], ["O", 0.742, 0.2915, 0.4695], ["O", 0.882, 0.2989, 0.6865], ["O", 0.2357, 0.9368, 0.6479], ["O", 0.9177, 0.9283, 0.7956], ["Pr", 0.9169, 0.2072, 0.3084], ["O", 0.589, 0.0195, 0.8744], ["O", 0.3931, 0.5033, 0.7389], ["O", 0.6632, 0.9799, 0.4283], ["O", 0.4628, 0.3934, 0.8607], ["O", 0.9677, 0.9873, 0.4378], ["O", 0.9692, 0.0372, 0.8983], ["O", 0.4869, 0.8806, 0.6327], ["B", 0.6106, 0.9023, 0.4745], ["Pr", 0.3934, 0.8329, 0.826], ["Pr", 0.9328, 0.8975, 0.354], ["O", 0.2259, 0.7012, 0.5593], ["O", 0.8205, 0.5206, 0.7427], ["Pr", 0.4784, 0.182, 0.8523], ["Pr", 0.2008, 0.4334, 0.3897], ["O", 0.8529, 0.5354, 0.3039], ["Pr", 0.3533, 0.3722, 0.6584], ["O", 0.9489, 0.7472, 0.5899], ["O", 0.992, 0.2986, 0.5542], ["Pr", 0.8755, 0.4953, 0.409], ["O", 0.1553, 0.9104, 0.5054], ["Pr", 0.5521, 0.1265, 0.4095], ["Pr", 0.1996, 0.7847, 0.3204], ["Pr", 0.2543, 0.0128, 0.741], ["Pr", 0.2482, 0.7007, 0.6595], ["O", 0.4065, 0.729, 0.7372], ["Pr", 0.8968, 0.1849, 0.4672], ["Pr", 0.2728, 0.3212, 0.8046], ["O", 0.5311, 0.6553, 0.2519], ["O", 0.129, 0.9457, 0.2995], ["Pr", 0.0435, 0.0067, 0.6386], ["Pr", 0.626, 0.5206, 0.3016], ["O", 0.6858, 0.7134, 0.3616], ["B", 0.855, 0.1648, 0.7032], ["O", 0.7072, 0.3384, 0.8221], ["Pr", 0.5706, 0.8586, 0.3322], ["O", 0.5065, 0.9016, 0.5052], ["O", 0.4584, 0.9242, 0.2566], ["O", 0.145, 0.2927, 0.4664], ["O", 0.9439, 0.3168, 0.3892], ["O", 0.4106, 0.413, 0.3501], ["Pr", 0.5345, 0.7399, 0.5737], ["B", 0.4547, 0.3336, 0.3873], ["O", 0.849, 0.3499, 0.2502], ["O", 0.1608, 0.7868, 0.798], ["B", 0.8809, 0.8454, 0.752], ["Pr", 0.8087, 0.6366, 0.6647], ["Pr", 0.9819, 0.5337, 0.8038], ["Pr", 0.3645, 0.9789, 0.5693], ["O", 0.7405, 0.7429, 0.7419], ["O", 0.1931, 0.1744, 0.7018], ["O", 0.7878, 0.5917, 0.4799], ["O", 0.7646, 0.11, 0.7471], ["O", 0.4247, 0.3589, 0.4416], ["O", 0.8812, 0.0777, 0.6744], ["O", 0.0548, 0.505, 0.2997], ["Pr", 0.6386, 0.8747, 0.699], ["Pr", 0.2626, 0.1832, 0.2946], ["O", 0.299, 0.5742, 0.8111], ["Pr", 0.2398, 0.4748, 0.531], ["O", 0.3312, 0.6422, 0.3275], ["O", 0.7261, 0.4285, 0.5925], ["O", 0.1647, 0.2468, 0.5906], ["O", 0.383, 0.8929, 0.3827], ["O", 0.6102, 0.3899, 0.3822], ["O", 0.2075, 0.7163, 0.2225], ["O", 0.4985, 0.2966, 0.2572], ["O", 0.355, 0.6115, 0.4512], ["B", 0.603, 0.3534, 0.6204], ["O", 0.0027, 0.3001, 0.8402], ["H", 0.1147, 0.2675, 0.2072], ["H", 0.386, 0.8696, 0.2305], ["H", 0.1211, 0.6959, 0.205], ["H", 0.5883, 0.7105, 0.2223], ["H", 0.3629, 0.9464, 0.9194], ["H", 0.0514, 0.1299, 0.9002], ["H", 0.5841, 0.7562, 0.8739], ["H", 0.0299, 0.3311, 0.8766]]}, "definitions": "The barrier for holes is the channel's valence edge less the insulator's, and that for electrons is the insulator's conduction edge less the channel's. By our own rule, the glass's valence edge passes over one filled level for every 20 anions, which in oxides usually puts it 0.2 to 0.7 eV under the highest, and with nitrogen can put it further. Its conduction edge passes over up to as many empty levels that are spread over fewer than ten atoms.", "run_times": ["r²SCAN and HSE06 on the channel in our DFT code, 2 runs (3 to 12 atoms): 22 to 28 s each on 16 vCPUs (AMD EPYC, Intel Xeon).", "melt, quench and vibrations of the glass with PET-MAD, 6 runs (100 atoms): 1,497 to 2,666 s each on 4 vCPUs (AMD EPYC).", "r²SCAN relaxation of the glass in our DFT code, 6 runs (100 atoms): 175 to 558 s each on 16 vCPUs (AMD EPYC).", "levels of the glass in our DFT code, once with HSE06 and twice with dielectric-dependent PBE0, 6 runs (100 atoms): 219 to 493 s each on 16 vCPUs (AMD EPYC, Intel Xeon).", "melt and quench of the film with PET-MAD, 16 runs (122 atoms): 858 to 2,752 s each on 4 vCPUs (AMD EPYC, Intel Xeon).", "relaxation of the sheet on the film with PET-MAD and D3, 16 runs (158 atoms): 400 to 830 s each on 4 vCPUs (AMD EPYC).", "r²SCAN+rVV10 relaxation of the stack in our DFT code, 16 runs (158 atoms): 98 to 205 s each on 16 vCPUs (AMD EPYC, Intel Xeon)."]}